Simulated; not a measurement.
{"formula": "CuGa5O8", "space_group": "F-43m", "property": "lattice thermal conductivity", "of": {"temperature_K": 300}, "method": {"name": "the phonons' Boltzmann equation with three-phonon, four-phonon and isotope scattering but none by electrons, and wave-like tunnelling between branches, on forces from r²SCAN", "program": "The DFT code, phono3py 4.13 and FourPhonon 1.3, with our own scripts for the force constants", "known_error": "In our test on six metals, against the lattice's part in published calculations that have the electrons' scattering, three came within 15% and three were about 2 to 4 times too high, and four carbides and nitrides that we checked for their high values were 4 to 9 times too high."}, "notes": ["The crystal is taken as perfectly ordered, and any mixing of its elements on one kind of site, as in a solid solution, would usually lower the conductivity, and greatly if their masses differ widely.", "The conductivity is a mean over directions, for the perfect lattice as it is at 0 K, whether or not that survives to this temperature.", "The force constants were fitted to the forces in 56 randomly displaced supercells, without the long-range forces of Born charges, which need a gap.", "In r²SCAN the crystal has no gap, or one of under 0.1 eV. Heat that electrons carry, which is most of a good metal's, is left out, and so is their scattering of phonons. In our test, InAs, InSb and black phosphorus, whose calculated gaps are under 0.1 eV, came within 13% of their measured conductivities. Cu, TiC and θ-TaN came within 15% of the lattice's part in published calculations that have that scattering, but W was 4 times as high. Al was about 2 to 3.5 times as high as published even without it. TiN, HfN, TaC and NbC, which were checked for their high values, were 4 to 9 times as high as published lattice parts.", "The strongest bonds set the cubic forces' share, which says little of a loosely held atom.", "The carriers' medians are weighted by the heat that each mode carries, and that of the free path needn't be the product of the other two. These medians follow whichever modes still carry the heat, so more scattering can raise them.", "Branches are counted from the lowest at each wavevector.", "The phonons' mesh has 729 wavevectors, and a listed mode's share of the heat is that of all its equivalent wavevectors together. The modes nearest Γ also stand for the longer waves that the mesh misses, so their shares, and those of the lowest frequencies, depend on the mesh. The four-phonon rates are sampled at random, so the lifetime and share of a mode that is scattered mostly that way can be far off.", "Tunnelling between branches is in the conductivity, and is left out of the shares of the heat and of the medians.", "The grains' walls are taken to scatter every phonon.", "An element's sites are numbered in the order in which the structure lists them.", "The heat capacity and the diffusivity too are the vibrations' alone.", "The supercells' electrons are smeared by 0.2 eV, which weakens any anomaly that comes from the Fermi surface.", "Wavevectors q are in the reciprocal axes of the conventional cell.", "The remaining notes are on the crystal's structure and ground state.", "r²SCAN binds monovalent Cu in oxides too weakly against divalent Cu and the metal, by about 0.1 eV for each Cu atom in our test against measurement. So it makes Cu₂O unstable against CuO and Cu, though the real one is stable.", "r²SCAN puts Cu's and Ag's filled d levels too high, so such a compound's gap is typically 0.8 to 1.5 eV too narrow, and can close."], "values": {"conductivity_W_per_m_K": 3.6, "isotopically_pure_conductivity_W_per_m_K": 3.6, "conductivity_in_100_nm_grains_W_per_m_K": 2.8, "frequency_below_which_heat_is_carried_in_100_nm_grains_cm-1": {"50%": 103, "90%": 355}, "percent_of_heat_by_the_lowest_three_branches_in_100_nm_grains": 53, "lattice_thermal_diffusivity_mm2_per_s": 1.2, "isochoric_heat_capacity_MJ_per_m3_K": 3.08, "heat_carriers": {"median_free_path_nm": 14, "median_speed_km_per_s": 2.9, "median_lifetime_ps": 4.9, "percent_of_heat_capacity_that_carries_half_the_heat": 0.84}, "frequency_below_which_heat_is_carried_cm-1": {"50%": 61, "90%": 299}, "percent_of_heat_by_frequency_cm-1": {"0 to 50": 30, "50 to 100": 32, "100 to 150": 8, "150 to 200": 10, "200 to 250": 5, "250 to 300": 5, "300 to 350": 2, "350 to 400": 3, "over 400": 5}, "percent_of_heat_by_branch": {"1": 20, "2": 23, "3": 22, "4": 1, "5": 1, "6": 1, "7 to 42": 32}, "modes_that_carry_the_most_heat": [{"branch": 2, "at": "q = (1/9, 1/9, 1/9)", "equivalent_wavevectors": 8, "frequency_cm-1": 24, "speed_km_per_s": 3.0, "lifetime_ps": 54, "percent_of_heat": 8.8}, {"branch": 1, "at": "q = (1/9, 1/9, 1/9)", "equivalent_wavevectors": 8, "frequency_cm-1": 24, "speed_km_per_s": 3.0, "lifetime_ps": 54, "percent_of_heat": 8.8}, {"branch": 3, "at": "q = (2/9, 0, 0)", "equivalent_wavevectors": 6, "frequency_cm-1": 57, "speed_km_per_s": 6.3, "lifetime_ps": 16, "percent_of_heat": 7.9}, {"branch": 3, "at": "q = (1/9, 1/9, 1/9)", "equivalent_wavevectors": 8, "frequency_cm-1": 53, "speed_km_per_s": 6.6, "lifetime_ps": 9.9, "percent_of_heat": 7.7}, {"branch": 2, "at": "q = (1/3, 1/9, 1/9)", "equivalent_wavevectors": 24, "frequency_cm-1": 48, "speed_km_per_s": 3.1, "lifetime_ps": 7.2, "percent_of_heat": 2.6}, {"branch": 1, "at": "q = (2/9, 2/9, 0)", "equivalent_wavevectors": 12, "frequency_cm-1": 37, "speed_km_per_s": 2.8, "lifetime_ps": 14, "percent_of_heat": 2.3}, {"branch": 1, "at": "q = (2/9, 0, 0)", "equivalent_wavevectors": 6, "frequency_cm-1": 32, "speed_km_per_s": 3.2, "lifetime_ps": 16, "percent_of_heat": 2.1}, {"branch": 2, "at": "q = (2/9, 0, 0)", "equivalent_wavevectors": 6, "frequency_cm-1": 32, "speed_km_per_s": 3.2, "lifetime_ps": 16, "percent_of_heat": 2.1}], "heat_capacity_weighted_anharmonic_linewidth_percent_of_frequency": 2.7, "cubic_forces_at_classical_thermal_displacements_percent_of_harmonic": 16, "four_phonon_percent_of_heat_carrying_phonons_scattering": 17, "tunnelling_percent_of_conductivity": 13}, "structure": {"cell": {"a": 8.326}, "sites": [["Cu", "4a", 0, 0, 0], ["Ga", "4c", 0.25, 0.25, 0.25], ["Ga", "16e", 0.6284, 0.6284, 0.6284], ["O", "16e", 0.3833, 0.3833, 0.3833], ["O", "16e", 0.862, 0.862, 0.862]], "relaxed_in": "r²SCAN", "starting_structure": "a calculated one from the Alexandria database"}, "ground_state": {"method": "r²SCAN", "program": "dft", "energy_above_hull_meV_per_atom": 82, "magnetic_order": "none"}, "notes_on_the_results": {"notes": ["The conductivity would be 22% higher without four-phonon scattering, and unchanged in the relaxation-time approximation.", "Our own correction for the longest sound waves, which phono3py's mesh samples poorly, gives 14% of the conductivity.", "Tunnelling isn't calculated again for the mean values without four-phonon scattering, with one isotope of each element and in grains, but is held at 0.45 W/(m K).", "By the fitted force constants, the lowest optical mode at Γ is 112 cm⁻¹, with 91% of its kinetic energy on Ga (91% on Ga2); and the lowest mode of the waves that double the cell, at L, is 66 cm⁻¹, moving the atoms mostly across the wavevector, with 50% of its kinetic energy on Ga (45% on Ga2), 35% on Cu and 14% on O.", "A separate calculation of its harmonic spectrum, by frozen waves, found no imaginary mode at its own wavevectors."]}, "run_times": {"this_property": ["Drawing of randomly displaced supercells: 1 s on 4 vCPUs (Intel Xeon).", "r²SCAN single point, 60 runs: from 18 s (42 atoms, 50 k-points) to 96 s (70 atoms, 72 k-points) on 16 vCPUs (AMD EPYC), summing to 41 min.", "phono3py and FourPhonon, phonon Boltzmann transport with three-phonon scattering and randomly sampled four-phonon processes, after a fit of force constants to given forces (14 atoms, 729 three-phonon q-points): 95 s on 16 vCPUs (Intel Xeon).", "Together these used 11 vCPU-hours."]}}